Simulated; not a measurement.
{"formula": "KLi4Pd3F12", "space_group": "Im-3", "property": "electric field gradients and quadrupole couplings", "method": {"name": "r²SCAN", "program": "dft", "known_error": "In our tests on 74 crystals, none a known magnet or with a U, 83 quadrupole couplings lay typically 10% from the measured ones, but small ones can be far off, and in four salts with nearly degenerate d orbitals Fe's Mössbauer splittings were mostly 1.6 to 3 times too large."}, "notes": ["The gradients are for atoms at rest. Vzz is the tensor's principal value of largest size. A coupling is the size of eQVzz/h, for the isotope's tabulated quadrupole moment Q (Stone, IAEA, INDC(NDS)-0833, 2021).", "The gradients are those of the magnetic state, whose order, uneven filling of the orbitals or slight distortion can give a site a gradient or an asymmetry that the structure's symmetry forbids. Where it makes a site's atoms differ, the largest is given. An NQR line leaves out the hyperfine field of that order, which would split it.", "The remaining notes are on the crystal's structure and ground state.", "Without a U, r²SCAN can turn an insulating oxide or halide with moments into a metal.", "r²SCAN can give a metal moments that are too large, or that the real one lacks, and can choose the wrong order."], "caution": "Some of these results are doubtful; see the notes after them.", "values": {"sites": {"K": {"Vzz_1e21_V_per_m2": 0.0}, "Li": {"Vzz_1e21_V_per_m2": 0.03}, "Pd": {"Vzz_1e21_V_per_m2": null}, "F": {"Vzz_1e21_V_per_m2": 13.9, "asymmetry": 0.14}}}, "structure": {"cell": {"a": 7.616}, "sites": [["K", "2a", 0, 0, 0], ["Li", "8c", 0.25, 0.25, 0.25], ["Pd", "6b", 0, 0.5, 0.5], ["F", "24g", 0, 0.1792, 0.3124]], "relaxed_in": "r²SCAN", "starting_structure": "a calculated one from the Alexandria database"}, "ground_state": {"method": "r²SCAN", "program": "dft", "energy_above_hull_meV_per_atom": 7, "magnetic_order": "ferromagnetic", "kind_of_order_is_decided_in_this_method": false}, "notes_on_the_results": {"notes": ["In 10²¹ V/m², Vzz comes out as −22.9 (asymmetry 0.27) at Pd. That isn't given as a value, since it's what is left of large parts that cancel, on which our codes have disagreed.", "Among the atoms of Li, Vzz lies along 4 different directions.", "At F, a coarser mesh of k-points may change the gradient by up to a quarter, or by 0.04 × 10²¹ V/m² where it is small.", "At Li the asymmetry comes out as 0.00, with Vzz along ⟨111⟩, and 7Li's coupling and highest NQR line as 0.034 and 0.017 MHz. Only Vzz is given as a value, and it shows only that the gradient is near zero, since in a metal so small a one may be mostly the k-mesh's noise.", "The remaining notes are on the crystal's structure and ground state.", "The magnetic order is undecided, since the lowest states are too close to rank with confidence.", "The ground state's Fermi level lies less than 0.1 eV above a gap of about 0.3 eV, with 2 electrons between them for every 20 atoms, and about 0.2 eV below a gap of about 1.6 eV, with 1 hole between them for every 20 atoms. A functional without exact exchange, or a high symmetry, can spread out a carrier that the real crystal traps."]}, "run_times": {"this_property": ["r²SCAN single point with electric field gradients, 2 runs (20 atoms, spin-polarised): 21 s (8×8×8 k-mesh) and 33 s (864 k-points) on 16 vCPUs (Intel Xeon)."]}}